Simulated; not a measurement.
{"series": "one dangling bond's passivants (at H184, a dangling bond on N, backed by two Si) in a stack of Si₃N₄ on the polar faces of GaN, by the passivant", "what_changes": "the passivant", "about": "These values are gathered from the members' own records, and the series may have further members that aren't given here. A pair of members is compared in the methods that have both. The methods disagree on it if two put it in opposite orders, each by more than any stated margin, and it's otherwise too close to tell if one is within that margin. Signs are counted likewise. A percentage is null where the mean size is within the margin. Agreement between methods doesn't show that they're right.", "quantities": [{"quantity": "the binding energy against the free atoms or radicals, in eV, with the Fermi level at mid-gap in GaN", "methods_and_checks": ["Plane-wave PAW DFT, with waves that fade out about a cutoff of 510 eV and end at 561, the one k-point (¼, ¼, ¼) and 0.01 eV of Gaussian smearing. The meta-GGA r²SCAN and the screened hybrid HSE06 each relaxed all the atoms, at a fixed lattice. The learned potential PET-MAD proposed the forms. Each defect is in its lowest held charge, and a group such as OH is whole unless a note says otherwise. A layer's band edges are calculated apart, in the same functional on a k-mesh, and lined up by the potential at its inner atoms. They are the bulk material's, and lack a thin layer's confinement, though a monolayer's are those of the lone sheet. A crystal's have r²SCAN's shift from spin–orbit coupling, which nothing else has, and a glass's lie in the tails of its bands. Against 10 measured activation energies of H₂'s reaction with dangling bonds and of the H's loss, with zero-point terms, HSE06 was 0.35 eV off on average (16% of their size). That missed our marks, but beat predicting no change between like cases. The others' mean misses were: HISS 0.36 eV (17%), r²SCAN 0.39 eV (18%). At the Si and Ge of a channel, its barriers counted from H₂ in the gas were on average 0.33 eV too low (21%), and its energies to free an H atom 0.48 eV too high (18%). Some of the measured barriers count from H₂ dissolved in the oxide, which could move that first error by 0.1 eV (6%) either way. Those are all in Si, SiGe, SiC or SiO₂, and no other material's, passivant's or step's energy was checked. r²SCAN's anharmonic X–H stretches were on average 2.6% from 12 measured ones, some of them on free surfaces. That failed our check, as it did no better between like cases than predicting no change. Against 10 measured levels of dangling bonds at Si and SiC under SiO₂, HSE06 was 0.58 eV off on average (28% of the gap). That failed our check, as it did no better between like cases than predicting no change. On Si its +1/0 levels were on average 0.31 eV too low (28%), and its 0/−1 levels 0.13 eV too high (12%). On SiC those of a C adatom over a second-layer C, which may not be the measured centre, were 2.01 eV too high (62%). On the hollow site, which was tried afterwards, its +1/0 level was 0.43 eV too low (13%), and its 0/−1 level 0.92 eV too high (28%). Against 46 measured levels of main-group defects in bulk crystals, placed in the middle of such stacks' channels, HSE06 gave a value for 43, and was 0.13 eV off on average (7% of the gap). That missed our marks, but beat predicting no change between like cases. Against 24 measured levels of transition metals placed likewise, HSE06 was 0.18 eV off on average (13% of the gap). That passed our check. Against 9 measured levels in insulators, which are less surely assigned, HSE06 gave a value for 7, and was 0.54 eV off on average (8% of the insulator's calculated gap), mostly too low. That missed our marks, but beat predicting no change between like cases. Against 36 measured valence offsets at insulators, HSE06 was 0.73 eV off on average (36% of their size), mostly too low. That missed our marks, but beat predicting no change between like cases. HSE06's isotropic hyperfine couplings were a median of 22% from 9 measured ones. That missed our marks, but beat predicting no change between like cases. For Si₃N₄ on the polar faces of GaN, the HSE06 barrier for holes from amorphous Si₃N₄ into GaN, at its (0001) face, is 0.10 eV (23%) over the median of 4 laboratories' measurements, which span 1.6 eV. For Si₃N₄ on the polar faces of GaN, the HSE06 barrier for holes from GaN into amorphous Si₃N₄, at its (000-1) face, is 0.51 eV (11% of the latter layer's calculated gap) under the median of 2 laboratories' measurements. At the nitride's K centre (a dangling bond on Si with three N behind it), HSE06 had the neutral's spin on that Si, as measured, at 6 of 6 sites, and the measured negative U at 2 of 6 sites (with no value at 1). The mean of its two levels was 1.22 eV too low (27% of the gap). This is no independent check. "], "members": [{"member": "F", "note": "At mid-gap HSE06 has the charge −1 when bare, and −1 with the passivant. The stack was built round an H atom at this site, so a larger passivant may have less room than one that was there as the insulator grew. In HSE06's charge −1 the passivant has left the defect's own atoms, and bonds to Si221. In HSE06's charge −2 the passivant has left the defect's own atoms, and bonds to Si221. With the passivant: In HSE06's charge −1 and −2 every held start rebonded, so that the defect left the site at which it was made, or spread into the glass. A level to a charge that stayed includes that rearrangement, which needn't be undone when the carrier returns. With the passivant: In r²SCAN charge 0 lies 1.05 eV lower, by its relaxation alone, once the defect has moved to a site nearby, which isn't counted here. ", "HSE06": 3.19, "HISS": 3.3, "r²SCAN": 3.49}, {"member": "H", "note": "At mid-gap HSE06 has the charge −1 when bare, and 0 with the passivant. At the valence edge the capped site is only metastable, as HSE06 puts it 1.06 eV over the bare defect and a separate proton. The energies given are the capped site's, and no form with the H as a proton beside the bare defect is counted.", "HSE06": 4.57, "HISS": 4.61, "r²SCAN": 4.41}], "agreement": {"margin": 0.05, "all methods": {"on_each_member's_sign": {"agree": 2, "disagree": 0}, "on_each_pair's_order": {"agree": 1, "disagree": 0}}, "HISS against HSE06": {"on_each_member's_sign": {"agree": 2, "disagree": 0}, "on_each_pair's_order": {"agree": 1, "disagree": 0}, "mean_difference": 0.075, "mean_absolute_difference_as_percent_of_the_mean_size": 1.9, "mean_absolute_difference_in_changes_between_members_as_percent_of_their_mean_size": 5.1}, "r²SCAN against HSE06": {"on_each_member's_sign": {"agree": 2, "disagree": 0}, "on_each_pair's_order": {"agree": 1, "disagree": 0}, "mean_difference": 0.07, "mean_absolute_difference_as_percent_of_the_mean_size": 5.9, "mean_absolute_difference_in_changes_between_members_as_percent_of_their_mean_size": 33.3}}}, {"quantity": "the energy that passivation takes up, in eV, with atoms exchanged with their elements and the Fermi level at mid-gap in GaN", "methods_and_checks": ["Plane-wave PAW DFT, with waves that fade out about a cutoff of 510 eV and end at 561, the one k-point (¼, ¼, ¼) and 0.01 eV of Gaussian smearing. The meta-GGA r²SCAN and the screened hybrid HSE06 each relaxed all the atoms, at a fixed lattice. The learned potential PET-MAD proposed the forms. Each defect is in its lowest held charge, and a group such as OH is whole unless a note says otherwise. A layer's band edges are calculated apart, in the same functional on a k-mesh, and lined up by the potential at its inner atoms. They are the bulk material's, and lack a thin layer's confinement, though a monolayer's are those of the lone sheet. A crystal's have r²SCAN's shift from spin–orbit coupling, which nothing else has, and a glass's lie in the tails of its bands. Against 10 measured activation energies of H₂'s reaction with dangling bonds and of the H's loss, with zero-point terms, HSE06 was 0.35 eV off on average (16% of their size). That missed our marks, but beat predicting no change between like cases. The others' mean misses were: HISS 0.36 eV (17%), r²SCAN 0.39 eV (18%). At the Si and Ge of a channel, its barriers counted from H₂ in the gas were on average 0.33 eV too low (21%), and its energies to free an H atom 0.48 eV too high (18%). Some of the measured barriers count from H₂ dissolved in the oxide, which could move that first error by 0.1 eV (6%) either way. Those are all in Si, SiGe, SiC or SiO₂, and no other material's, passivant's or step's energy was checked. r²SCAN's anharmonic X–H stretches were on average 2.6% from 12 measured ones, some of them on free surfaces. That failed our check, as it did no better between like cases than predicting no change. Against 10 measured levels of dangling bonds at Si and SiC under SiO₂, HSE06 was 0.58 eV off on average (28% of the gap). That failed our check, as it did no better between like cases than predicting no change. On Si its +1/0 levels were on average 0.31 eV too low (28%), and its 0/−1 levels 0.13 eV too high (12%). On SiC those of a C adatom over a second-layer C, which may not be the measured centre, were 2.01 eV too high (62%). On the hollow site, which was tried afterwards, its +1/0 level was 0.43 eV too low (13%), and its 0/−1 level 0.92 eV too high (28%). Against 46 measured levels of main-group defects in bulk crystals, placed in the middle of such stacks' channels, HSE06 gave a value for 43, and was 0.13 eV off on average (7% of the gap). That missed our marks, but beat predicting no change between like cases. Against 24 measured levels of transition metals placed likewise, HSE06 was 0.18 eV off on average (13% of the gap). That passed our check. Against 9 measured levels in insulators, which are less surely assigned, HSE06 gave a value for 7, and was 0.54 eV off on average (8% of the insulator's calculated gap), mostly too low. That missed our marks, but beat predicting no change between like cases. Against 36 measured valence offsets at insulators, HSE06 was 0.73 eV off on average (36% of their size), mostly too low. That missed our marks, but beat predicting no change between like cases. HSE06's isotropic hyperfine couplings were a median of 22% from 9 measured ones. That missed our marks, but beat predicting no change between like cases. For Si₃N₄ on the polar faces of GaN, the HSE06 barrier for holes from amorphous Si₃N₄ into GaN, at its (0001) face, is 0.10 eV (23%) over the median of 4 laboratories' measurements, which span 1.6 eV. For Si₃N₄ on the polar faces of GaN, the HSE06 barrier for holes from GaN into amorphous Si₃N₄, at its (000-1) face, is 0.51 eV (11% of the latter layer's calculated gap) under the median of 2 laboratories' measurements. At the nitride's K centre (a dangling bond on Si with three N behind it), HSE06 had the neutral's spin on that Si, as measured, at 6 of 6 sites, and the measured negative U at 2 of 6 sites (with no value at 1). The mean of its two levels was 1.22 eV too low (27% of the gap). This is no independent check. "], "members": [{"member": "F", "note": "At mid-gap HSE06 has the charge −1 when bare, and −1 with the passivant. The stack was built round an H atom at this site, so a larger passivant may have less room than one that was there as the insulator grew. In HSE06's charge −1 the passivant has left the defect's own atoms, and bonds to Si221. In HSE06's charge −2 the passivant has left the defect's own atoms, and bonds to Si221. With the passivant: In HSE06's charge −1 and −2 every held start rebonded, so that the defect left the site at which it was made, or spread into the glass. A level to a charge that stayed includes that rearrangement, which needn't be undone when the carrier returns. With the passivant: In r²SCAN charge 0 lies 1.05 eV lower, by its relaxation alone, once the defect has moved to a site nearby, which isn't counted here. ", "HSE06": -2.41, "HISS": -2.65, "r²SCAN": -2.64}, {"member": "H", "note": "At mid-gap HSE06 has the charge −1 when bare, and 0 with the passivant. At the valence edge the capped site is only metastable, as HSE06 puts it 1.06 eV over the bare defect and a separate proton. The energies given are the capped site's, and no form with the H as a proton beside the bare defect is counted.", "HSE06": -2.3, "HISS": -2.35, "r²SCAN": -2.08}], "agreement": {"margin": 0.05, "all methods": {"on_each_member's_sign": {"agree": 2, "disagree": 0}, "on_each_pair's_order": {"agree": 1, "disagree": 0}}, "HISS against HSE06": {"on_each_member's_sign": {"agree": 2, "disagree": 0}, "on_each_pair's_order": {"agree": 1, "disagree": 0}, "mean_difference": -0.145, "mean_absolute_difference_as_percent_of_the_mean_size": 6.2, "mean_absolute_difference_in_changes_between_members_as_percent_of_their_mean_size": 172.7}, "r²SCAN against HSE06": {"on_each_member's_sign": {"agree": 2, "disagree": 0}, "on_each_pair's_order": {"agree": 1, "disagree": 0}, "mean_difference": -0.005, "mean_absolute_difference_as_percent_of_the_mean_size": 9.6, "mean_absolute_difference_in_changes_between_members_as_percent_of_their_mean_size": 409.1}}}]}